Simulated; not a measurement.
{"formula": "Ge3N4", "space_group": "Fd-3m", "property": "point defect", "of": {"defect": "Ge vacancy", "site": ["Ge", "16d", 0.5, 0.5, 0.5]}, "method": {"name": "r²SCAN supercell at one k-point, searched from several starting structures in PBEsol, corrected for its size, and set against HSE06's band edges", "program": "VASP 6.6.1, with our DFT code for the band edges and the permittivity, and pydefect 0.10.1 for the correction", "known_error": "This sort of defect wasn't checked systematically, but donors' levels deeper than 0.1 eV were 0.4 eV from measured ones on average, and anion vacancies' 0.6 eV; formation energies were 0.5 eV off for Schottky and Frenkel pairs, nearly all in halides, and a like calculation of neutral oxygen vacancies was 0.8 eV off."}, "notes": ["At a charge of −2 or above, the vacancy's holes can bond the anions around it in many ways. So further starting structures brought those anions together, or moved one towards the empty site. The most promising new structures, if any, were also relaxed in r²SCAN, and count where it finds them clearly lower. A still lower one isn't ruled out.", "The remaining notes are on the crystal's structure and ground state.", "The gap in r²SCAN is typically 20 to 30% too narrow, by our tests."], "caution": "Some of these results are doubtful; see the notes after them.", "values": {"host_band_gap_eV": 3.44, "stable_charges": null, "transition_levels": [{"charges": "+4/+3", "above_valence_band_eV": 0.4, "below_conduction_band_eV": 3.04}, {"charges": "+3/+2", "above_valence_band_eV": 0.89, "below_conduction_band_eV": 2.55}, {"charges": "+2/+1", "above_valence_band_eV": 1.03, "below_conduction_band_eV": 2.41}, {"charges": "+1/0", "above_valence_band_eV": 1.43, "below_conduction_band_eV": 2.01}, {"charges": "0/-1", "above_valence_band_eV": null, "below_conduction_band_eV": null}, {"charges": "-1/-2", "above_valence_band_eV": null, "below_conduction_band_eV": null}, {"charges": "-2/-3", "above_valence_band_eV": null, "below_conduction_band_eV": null}, {"charges": "-3/-4", "above_valence_band_eV": 2.29, "below_conduction_band_eV": 1.15}], "formation_energy_with_fermi_level_at_valence_band_top_eV": {"+4": 3.61, "+3": 4.02, "+2": 4.91, "+1": 5.94, "0": 7.37, "-1": null, "-2": null, "-3": 12.67, "-4": 14.96}, "formation_energy_with_fermi_level_in_mid_gap_eV": null, "growth_for_these_energies": {"chemical_potentials_from_elements_at_0_K_eV": {"Ge": 0.0}, "in_equilibrium_with": ["elemental Ge"]}, "unpaired_electrons": {"+4": 0, "+3": 1, "+2": 0, "+1": 1, "0": 0, "-1": 3, "-2": 2, "-3": 1, "-4": 0}}, "structure": {"origin_choice": 2, "cell": {"a": 8.215}, "sites": [["Ge", "8a", 0.125, 0.125, 0.125], ["Ge", "16d", 0.5, 0.5, 0.5], ["N", "32e", 0.2581, 0.2581, 0.2581]], "relaxed_in": "r²SCAN", "starting_structure": "a calculated one from the Materials Project"}, "ground_state": {"method": "r²SCAN", "program": "our DFT code", "energy_above_hull_meV_per_atom": 108, "magnetic_order": "none"}, "notes_on_the_results": {"notes": ["Charges from +4 to −4 were calculated, in a supercell of 84 atoms whose images lie 10.1 Å apart. There, at one mean-value k-point, away from Γ, VASP relaxed 59 defect structures with PBEsol, and then, with r²SCAN, the best at each charge that the defect held. A relaxation stops, often at its first step in the second functional, once it is predicted to gain under 4 meV more in the first or 8 meV in the second, and that gain is counted. One that runs out of steps may have up to 50 meV left. The size correction (after Kumagai and Oba) uses a static permittivity of 14.8. Of two sites it is on the one that is lowest at a charge of −4, by 0.81 eV in PBEsol. Its other charges were started only there, and on another site its levels may differ.", "Aligned by the mean electrostatic potential, HSE06's valence-band top lies 0.55 eV below r²SCAN's, and its conduction-band bottom 0.21 eV above r²SCAN's, whose gap is 2.68 eV with the supercell's settings. Unless it is said below, a deep level stays put while those edges move, so its depth changes by that edge's shift.", "At a charge of −4, its 6 nearest N (at first 1.99 Å away) move about 0.15 Å outwards. At a charge of −3, with one unpaired electron and 49% of the atoms' spin on two N, its 6 nearest N (at first 1.99 Å away) move about 0.15 Å outwards. At a charge of −2, with two unpaired electrons and 75% of the atoms' spin on six N, its 6 nearest N (at first 1.99 Å away) move about 0.1 Å outwards. At a charge of −1, with three unpaired electrons and 78% of the atoms' spin on six N, its 6 nearest N (at first 1.99 Å away) move about 0.1 Å outwards. At a charge of 0, one N atom nearby moves 2.4 Å, into the empty site, and then has 3 N at 1.43 to 1.53 Å.", "By these energies the crystal can't form from N₂ at 1000 K and 1 bar (−1.03 eV for N), so the growth that needs the least of that gas is taken, whether or not it is the best.", "The following capture's numbers are only for information, and aren't settled, since the energy of one of its two charges isn't. At a charge of −1 the defect can capture an electron from the conduction-band bottom, which frees 1.78 eV. The atoms then move, by 0.8 amu^½ Å in mass-weighted distance, and give 0.35 eV to phonons, so the emission peaks at 1.43 eV. Of that relaxation, 0.19 eV is the correction for the cell's size, mostly for the ions' polarisation beyond it. The motion and its forces are only those within the cell. By the forces that set off that motion, the phonons' mean energy is 61 meV. That makes the band 0.34 eV wide at half its height in the cold, and 0.38 eV at 300 K. The classical barrier to capture and the Huang–Rhys factor are too sensitive to the small forces that were left on the initial structure to be given. Any error in HSE06's gap passes into these energies. Stiff modes rule the phonons' mean energy, so a Huang–Rhys factor made from it would be a lower bound. In our tests in GaN, this method's emission peaks were 0.15 to 0.9 eV too low.", "This method gives each carrier all of its band edge's move from r²SCAN to HSE06, or none of it, though a carrier may really take a part. Carriers that several atoms near the defect share are given none, which may leave the calculated state too low at a charge of +3, +1, −1, −2 and −3. So the energy at a charge of −1 or −2 turns on that, and isn't settled. That leaves the list of stable charges and the levels (0/−1), (−1/−2) and (−2/−3) unsettled.", "These numbers aren't settled, and are only for information. The charges that came out stable are +4, +3, +2, +1, 0, −1, −2, −3 and −4. With the Fermi level at the valence-band top, the formation energy came out at 8.99 eV at a charge of −1 and 10.66 eV at −2. Counted from the valence-band top, the runs put the level (0/−1) at 1.62 eV, the level (−1/−2) at 1.66 eV and the level (−2/−3) at 2.01 eV. In mid-gap the formation energy came out at 7.22 eV.", "The size correction reaches 3.0 eV, so the energy at a charge of −3 and −4 is less sure. The level (+4/+3) lies inside r²SCAN's own valence band, and would leave the gap if it moved with that edge to HSE06's. The charge +2 is stable by only 0.07 eV, which is within this method's error, so it may not be stable at all. Its structure at a charge of +4, +3, +2 and +1 isn't described here, and may differ by bonds that are broken or made. Each charge's spin was chosen at a k-point that splits degenerate levels, and in PBEsol unless another came close there, so a higher one may be the true one. At a charge of 0 it has in effect become N on Ge's site beside a vacancy of N. No barrier to that change was calculated, so a plain vacancy may persist, with other levels. Only the nearest neighbours are listed, so longer bonds may be left out. HSE06 often makes so wide a gap too narrow, by a few tenths of an eV or, in the widest, by over 2 eV, so levels may lie further from one edge or both than is given, and one just inside the true gap may be missed. The edges' error also passes into the formation energies of charged states, and of those with a shallow or localised carrier.", "The remaining notes are on the crystal's structure and ground state.", "The crystal lies 108 meV per atom above another structure of this formula, one from the Materials Project in space group P31c."]}, "run_times": {"this_property": ["Our DFT code, r²SCAN single point (14 atoms, 4×4×4 k-mesh): 5 s on 4 vCPUs (AMD EPYC).", "Our DFT code, HSE06 single point with band energies (14 atoms, 4×4×4 k-mesh, bands at 1 k-point): 16 s on 16 vCPUs (AMD EPYC).", "Our DFT code, r²SCAN single point with band energies (14 atoms, 5×5×5 k-mesh, bands at 4 k-points): 6 s on 4 vCPUs (AMD EPYC).", "Our DFT code, r²SCAN DFPT Γ-point phonons, permittivity and Born charges with their ground state (14 atoms, 5×5×5 k-mesh, further k-points of its own for the field's response): 42 s on 4 vCPUs (AMD EPYC 9R45).", "pydefect, finite-size charge corrections, 65 runs: 1 to 4 s each on 4 vCPUs, summing to 2.5 min.", "Its runs, timed or not, include those on the perfect crystal, and any on an element, but not those behind its hull of competing phases."]}}